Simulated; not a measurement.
{"material": "amorphous Ge₃₃Te₄₀Se₂₇", "nominal_atomic_percent": {"Ge": 33.0, "Se": 27.0, "Te": 40.0}, "how_its_cells_were_made": "A learned potential (a NEP) cooled 6 melts of about 100 atoms (starting temperature 1200 K) at 0.7 K/ps, under 0.3 GPa, and another, PET-MAD, annealed them. VASP, in r²SCAN+rVV10 without spin, then relaxed each glass's atoms and volume at 0 K. The melts were cooled under a load, which was chosen to bring six trial glasses near their measured densities. So fast a quench leaves more disorder than a real glass has, and the composition may really crystallise or unmix.", "cell": "Number 6 of 6. One cell's values scatter about the glass's.", "atoms_in_the_cell": {"Ge": 33, "Se": 27, "Te": 40}, "structure": {"method": "A learned potential's quench, last relaxed in r²SCAN+rVV10 by our DFT code.", "cubic_cell_side_angstrom": 14.656, "positions_angstrom": {"Ge": [[2.69, 13.55, 9.42], [3.35, 11.2, 8.85], [2.32, 3.23, 0.43], [14.27, 11.76, 10.26], [2.61, 9.85, 10.82], [10.19, 0.85, 4.26], [1.15, 0.54, 5.72], [7.09, 0.25, 5.93], [8.88, 0.42, 8.46], [0.48, 3.57, 11.87], [2.9, 4.73, 2.43], [5.34, 12.08, 11.52], [9.43, 2.14, 10.84], [3.56, 8.3, 2.95], [9.55, 13.22, 3.28], [11.35, 6.4, 4.0], [13.73, 13.29, 0.96], [9.11, 7.96, 10.36], [8.95, 9.08, 13.58], [7.25, 3.87, 8.48], [14.27, 6.98, 6.32], [9.49, 9.25, 2.94], [12.65, 11.45, 2.28], [1.45, 10.44, 1.21], [0.65, 0.15, 2.16], [10.13, 0.59, 14.53], [3.8, 6.89, 6.25], [5.8, 9.71, 6.15], [7.49, 11.9, 0.43], [12.46, 4.43, 9.8], [1.16, 6.54, 9.51], [8.02, 7.08, 6.87], [13.64, 8.31, 1.59]], "Se": [[9.48, 6.35, 8.66], [10.29, 2.37, 8.54], [9.82, 12.61, 0.9], [14.22, 5.76, 11.2], [11.84, 9.7, 0.79], [2.69, 3.03, 11.25], [14.56, 8.2, 8.39], [7.87, 1.67, 4.22], [8.85, 13.43, 6.75], [2.67, 0.55, 7.61], [6.64, 1.3, 8.07], [11.39, 11.91, 4.23], [0.14, 3.75, 14.19], [9.49, 6.81, 2.59], [1.53, 13.5, 4.0], [4.84, 4.4, 8.42], [0.7, 12.08, 14.36], [5.66, 11.2, 9.33], [14.52, 10.06, 3.16], [0.9, 13.59, 11.01], [3.84, 10.65, 12.73], [9.05, 14.43, 10.72], [0.3, 9.8, 11.38], [5.43, 7.85, 4.43], [8.75, 10.11, 9.43], [6.02, 7.84, 7.88], [4.01, 6.81, 0.94]], "Te": [[8.84, 9.26, 5.67], [11.47, 8.04, 11.49], [7.06, 3.16, 11.25], [8.84, 5.04, 12.84], [13.14, 0.71, 5.74], [7.19, 7.57, 12.11], [4.49, 14.51, 11.13], [14.19, 11.78, 7.64], [11.15, 10.43, 8.65], [1.07, 8.1, 0.05], [1.88, 2.88, 4.57], [10.81, 4.41, 5.53], [3.79, 10.86, 2.15], [4.04, 3.94, 13.22], [6.29, 5.59, 0.95], [5.13, 13.58, 4.94], [5.32, 3.51, 2.53], [3.28, 7.35, 10.74], [13.3, 5.87, 2.35], [12.18, 8.37, 5.49], [7.26, 11.89, 4.17], [10.76, 6.92, 13.97], [6.37, 14.1, 1.36], [10.94, 1.97, 1.96], [11.79, 12.03, 10.91], [13.7, 2.08, 10.35], [4.88, 4.24, 5.81], [1.57, 7.22, 4.47], [14.25, 2.37, 3.04], [13.65, 4.49, 7.23], [7.88, 4.76, 5.55], [10.86, 2.91, 12.9], [12.54, 14.33, 13.53], [2.96, 10.15, 6.57], [1.68, 4.51, 8.04], [2.5, 0.61, 0.39], [12.66, 14.08, 8.13], [7.26, 9.32, 1.16], [7.75, 11.69, 12.48], [7.43, 0.8, 13.92]]}}, "density": {"method": "The volume that VASP's r²SCAN+rVV10 gave after the learned potential's quench.", "known_error": "It was about 4% under the measured density in 32 chalcogenide glasses and films.", "g_per_cm3": 5.08}, "thermal_conductivity": {"method": "Calculated by the harmonic theory of Allen and Feldman, in r²SCAN+rVV10 without spin, by our plane-wave PAW DFT code. That relaxed the cell's atoms again at its volume, to 0.003 eV/Å, and found its force constants by perturbation theory, at 300 eV and Γ. They were interpolated to 4×4×4 wavevectors. The long-ranged forces of the Born charges are left out in this cell, where the filled and empty levels at that k-point, which may be a defect's, lie within 0.5 eV, and the levels there are smeared by 0.05 eV. A mode's diffusivity sums its couplings to the others by the heat flux, and we gave that sum's delta function a Gaussian's standard deviation of 0.33 meV, which is four spacings of the lower half of the modes. The modes have Bose–Einstein statistics, and the structure is frozen at every temperature. Anharmonicity, the long free paths of sound waves, any electrons' heat and a film's interfaces are left out.", "known_error": "It usually reads low, and it failed its check on changes. For about 35 chalcogenide glasses and films at room temperature, it gave a median of about 0.75 of the measured value, and 0.6 to 1.15 for eight in ten. Most bulk selenides read about 0.7, as did Ge₂Sb₂Te₅, the best-measured film, while one laboratory's films and two Te-rich glasses mostly read high. It followed the changes among bulk Ge–Ga–Se glasses, but among like tellurides it did worse than assuming none. Other temperatures are unchecked, and many such glasses soften or crystallise below 600 K.", "at_300_k_w_per_m_k": 0.133, "along_x_y_and_z_at_300_k_w_per_m_k": [0.125, 0.133, 0.14], "by_temperature_w_per_m_k": {"100 K": 0.124, "150 K": 0.129, "200 K": 0.131, "250 K": 0.132, "300 K": 0.133, "400 K": 0.133, "500 K": 0.133, "600 K": 0.134}}, "run_times": ["r²SCAN+rVV10 relaxation, perturbation theory and Allen–Feldman sums in our DFT code (100 atoms): 967 s on 16 vCPUs (AMD EPYC)."]}